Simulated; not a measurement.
{"material": "amorphous SiO₂/largely crystalline HfO₂ with an oxide layer of 50% Ta and 50% Y", "family": "dipole layers between amorphous silica and largely crystalline hafnia", "design": {"dopant": "Y", "codopant": "Ta", "share": 50}, "added_cations_1e14_per_cm2": {"Ta": 3.63, "Y": 3.63}, "method": "Learned potentials made this structure. NEP89 quenched the two films, and PET-MAD relaxed them, and then, with every mass set to 25 u, melted the middle of the stack at 5000 K, held it at 3200 K for 4.5 ps, cooled it to 1400 K in 9 ps and then to 100 K, and relaxed it. r²SCAN at 500 eV (PAW, Γ point, dipole correction) then relaxed it for up to 12 steps, towards 0.12 eV/Å. Atoms tagged 0 stayed where the potentials put them, and those tagged 2 moved as one body. The undoped stacks' and crystalline oxides' values were calculated beforehand in the DFT code, with the same PAW files. A threshold shift is the vacuum step of a blank, which is the same stack with a layer of HfO₂, less this stack's.", "check_against_measurements": "This method missed its check: for six elements, differences between mean shifts were 0.32 V off, where 0.25 was allowed and predicting no change gives 0.44. That supports a large change's direction, and not its size. The other quantities are unchecked. Measured with Y alone, in other stacks: −0.14 V for 0.1 nm of its oxide, and −0.22 V for 0.7 nm (Zheng et al., IEEE Transactions on Electron Devices, 2022).", "limits": "There is no silicon channel, gate metal or fixed charge, and the layer was put at the interface by hand. The potentials have no explicit long-range electrostatics. PET-MAD's energies favour large dipoles more than r²SCAN's do, so it probably exaggerates differences between layers. The slab's free faces can set its gap. The melt's height is fixed by an assumed volume for each oxide, which the added thickness mostly repeats.", "note": "This is one small glass. Its step scatters from glass to glass by 0.6 to 1.2 V, depending on the layer, so only the mean of many is a prediction. A state's shares are as the DFT code divides it among the atoms, and another division would give other shares.", "zero_of_the_shifts": "The blank only adds HfO₂ to HfO₂, which should shift nothing, yet its vacuum step lies 0.26 ± 0.05 V from that of the stack with no layer, for an unknown cause. So the zero of these shifts is unsure by about that much, and those from the blank were mostly more negative than the measured ones. This layer's mean shift is negative from the blank and positive from the stack with no layer, so the calculation doesn't show which way it moves a threshold.", "threshold_shift_of_all_cells_V": {"mean": -0.255, "standard_error": 0.076, "cells": 125, "mean_from_the_stack_with_no_layer": 0.014}, "r2SCAN": {"vacuum_step_hafnia_less_silica_eV": 1.435, "slab_gap_eV": 0.761, "highest_filled_state_shares": {"Si": 0.0, "O": 0.94, "Hf": 0.04, "Y": 0.02, "Ta": 0.0}, "lowest_empty_state_shares": {"Si": 0.52, "O": 0.48, "Hf": 0.0, "Y": 0.0, "Ta": 0.0}, "threshold_shift_V": -3.457, "largest_force_left_eV_per_angstrom": 0.106, "dopants": {"Ta": {"effective_coordination_number": 5.02, "oxygen_bond_angstrom": 1.935, "share_of_its_oxygens_on_Si": 0.33, "share_of_its_oxygens_on_Hf": 0.56}, "Y": {"effective_coordination_number": 5.38, "oxygen_bond_angstrom": 2.256, "share_of_its_oxygens_on_Si": 0.26, "share_of_its_oxygens_on_Hf": 0.74}}, "Si_O_Si_bridges": 41, "oxygens_on_one_Si": 13, "O_O_bonds": 0}, "structure_from_the_learned_potentials": {"cell_angstrom": [10.5, 10.5, 30.0], "elements": "Si O Si O Si O Si Si O O O Si O Si O O O Si O O O O Si O Si O O O O Si O O O O O O Si Si Si Si Si O O O O O Si O O O O O O O O O Si O O O Si Si O O O Si O Si O O Si Si O O Hf Hf O O Hf O Hf O O O O Hf Hf O Hf O Hf O O Hf O O O O O Hf O Hf O O O O Hf O O O O Hf O O Hf O O Hf Hf O O Hf O Hf Hf O Hf O O O Hf O O O Hf O O O O O O Hf Hf O Y O O Ta O O O O O O O O Ta Y O O Y Y O Ta Ta O O O", "tags": "010100001111110111111101100110010010111010000111100000100001010011010010121221122121122112221112211121211111221211112211122212121221221222121222111111111111111111111111", "positions_angstrom": [[3.743, 9.258, 7.528], [0.825, 7.788, 17.446], [0.996, 9.025, 6.686], [5.444, 0.785, 10.575], [5.669, 6.847, 7.694], [3.729, 0.395, 7.741], [1.188, 6.043, 6.367], [9.689, 3.949, 6.135], [8.865, 8.75, 12.951], [2.936, 5.161, 11.69], [6.906, 4.84, 10.331], [10.274, 2.36, 9.516], [1.519, 7.264, 10.502], [2.688, 0.556, 13.987], [6.398, 7.084, 9.119], [4.551, 6.085, 14.398], [0.865, 2.838, 17.461], [6.47, 3.795, 11.497], [1.699, 6.678, 13.369], [0.278, 1.558, 10.755], [4.242, 0.9, 13.86], [9.836, 10.34, 15.892], [3.985, 4.706, 6.488], [8.012, 10.491, 11.117], [9.08, 0.995, 15.114], [5.349, 4.508, 5.562], [6.988, 3.467, 7.396], [0.021, 3.921, 9.872], [1.91, 1.14, 12.682], [10.188, 5.199, 8.801], [9.614, 4.097, 7.763], [7.28, 6.92, 14.043], [8.946, 6.193, 9.085], [3.477, 3.138, 6.726], [1.021, 5.487, 15.77], [4.702, 2.614, 8.808], [7.045, 1.07, 10.413], [8.487, 7.176, 13.004], [4.436, 2.03, 10.286], [4.295, 1.884, 7.424], [0.627, 5.638, 14.146], [2.595, 9.152, 6.378], [4.532, 5.652, 7.738], [8.241, 4.316, 5.43], [0.747, 9.041, 8.297], [2.876, 1.652, 10.359], [2.404, 6.647, 11.795], [8.022, 6.88, 11.444], [3.548, 7.739, 12.156], [8.18, 1.117, 6.392], [0.695, 7.567, 6.02], [9.844, 1.242, 8.401], [0.072, 10.287, 6.198], [0.232, 5.026, 5.549], [1.605, 9.84, 10.665], [2.716, 5.594, 5.963], [6.854, 4.629, 6.244], [5.634, 1.477, 6.611], [7.288, 1.22, 8.802], [7.416, 2.497, 11.128], [9.772, 1.103, 6.75], [8.213, 10.223, 12.748], [5.046, 8.304, 7.191], [3.22, 8.6, 8.921], [4.89, 3.216, 11.298], [7.544, 6.295, 10.018], [6.85, 6.189, 6.754], [1.739, 8.631, 9.597], [0.929, 5.877, 7.978], [10.278, 2.436, 5.951], [1.709, 0.856, 11.148], [7.044, 1.832, 7.306], [9.559, 10.165, 18.981], [2.996, 3.103, 22.557], [8.156, 10.292, 20.414], [1.747, 6.595, 24.144], [5.85, 4.85, 24.568], [1.797, 1.148, 15.23], [2.895, 9.986, 20.273], [0.601, 4.846, 24.57], [1.748, 3.098, 24.144], [6.897, 1.549, 20.496], [8.246, 3.097, 22.558], [9.431, 1.407, 20.818], [6.185, 2.73, 17.919], [9.659, 8.346, 23.04], [6.998, 3.098, 24.144], [3.623, 4.798, 17.311], [8.015, 3.24, 20.457], [0.603, 8.346, 24.564], [4.41, 8.35, 23.039], [5.525, 10.099, 22.754], [3.975, 4.964, 20.902], [7.751, 3.137, 16.685], [9.548, 2.522, 15.52], [0.603, 1.348, 24.567], [8.244, 6.601, 22.557], [1.69, 1.048, 20.601], [4.77, 1.281, 16.277], [2.456, 6.442, 17.266], [3.044, 4.851, 24.516], [5.586, 8.445, 18.203], [0.273, 6.594, 22.754], [6.895, 4.793, 20.288], [4.172, 8.394, 20.972], [6.64, 7.554, 19.581], [8.007, 6.476, 20.443], [9.152, 8.422, 20.897], [0.275, 3.098, 22.753], [2.994, 10.097, 22.556], [1.627, 8.305, 20.404], [9.66, 4.846, 23.041], [0.827, 3.254, 19.927], [8.047, 5.023, 16.119], [5.418, 1.147, 19.129], [9.385, 6.687, 18.983], [8.295, 1.351, 24.515], [1.746, 10.096, 24.141], [0.044, 8.38, 19.19], [4.273, 1.206, 20.83], [7.476, 1.271, 15.601], [9.66, 1.348, 23.04], [5.852, 1.348, 24.569], [6.996, 6.599, 24.143], [0.379, 1.411, 19.173], [3.045, 8.348, 24.514], [3.157, 6.719, 20.398], [3.044, 1.35, 24.509], [6.752, 10.072, 18.993], [8.292, 4.849, 24.512], [4.41, 4.849, 23.04], [9.404, 4.799, 20.882], [8.295, 8.348, 24.516], [8.244, 10.1, 22.558], [1.149, 3.07, 15.541], [5.524, 3.098, 22.755], [2.995, 6.598, 22.557], [5.853, 8.351, 24.566], [1.766, 5.846, 19.131], [0.271, 10.097, 22.754], [3.838, 7.317, 18.52], [4.412, 1.348, 23.038], [6.998, 10.098, 24.145], [5.524, 6.6, 22.752], [10.434, 4.708, 18.729], [6.112, 9.491, 16.491], [2.937, 7.835, 15.906], [4.391, 3.149, 16.841], [8.771, 3.114, 18.479], [9.715, 6.269, 13.582], [1.516, 10.27, 18.437], [6.807, 10.459, 13.449], [9.202, 0.786, 13.486], [6.007, 6.862, 16.749], [4.25, 9.996, 18.738], [5.038, 8.922, 14.319], [5.76, 0.142, 15.108], [2.88, 3.098, 20.374], [5.851, 3.923, 15.692], [3.198, 3.331, 15.237], [1.32, 9.611, 16.32], [4.047, 4.188, 13.347], [2.373, 9.471, 14.125], [3.646, 7.847, 14.114], [6.459, 5.824, 15.37], [3.762, 2.36, 18.476], [0.85, 4.101, 13.735], [6.311, 4.344, 12.971]]}, "structure_after_r2SCAN": {"cell_angstrom": [10.5, 10.5, 30.0], "elements": "Si O Si O Si O Si Si O O O Si O Si O O O Si O O O O Si O Si O O O O Si O O O O O O Si Si Si Si Si O O O O O Si O O O O O O O O O Si O O O Si Si O O O Si O Si O O Si Si O O Hf Hf O O Hf O Hf O O O O Hf Hf O Hf O Hf O O Hf O O O O O Hf O Hf O O O O Hf O O O O Hf O O Hf O O Hf Hf O O Hf O Hf Hf O Hf O O O Hf O O O Hf O O O O O O Hf Hf O Y O O Ta O O O O O O O O Ta Y O O Y Y O Ta Ta O O O", "tags": "010100001111110111111101100110010010111010000111100000100001010011010010121221122121122112221112211121211111221211112211122212121221221222121222111111111111111111111111", "positions_angstrom": [[3.743, 9.258, 7.528], [0.514, 8.075, 17.25], [0.996, 9.025, 6.686], [5.394, 0.801, 10.555], [5.669, 6.847, 7.694], [3.729, 0.395, 7.741], [1.188, 6.043, 6.367], [9.689, 3.949, 6.135], [8.826, 8.895, 12.9], [2.968, 5.259, 11.636], [6.953, 4.83, 10.234], [10.199, 2.386, 9.517], [1.443, 7.275, 10.42], [2.572, 0.819, 13.892], [6.398, 7.084, 9.119], [4.477, 6.368, 14.238], [0.56, 3.172, 17.266], [6.481, 3.828, 11.424], [1.56, 6.783, 13.215], [0.201, 1.546, 10.714], [4.121, 1.19, 13.7], [9.649, 10.622, 15.748], [3.985, 4.706, 6.488], [7.969, 10.492, 11.046], [8.897, 1.266, 14.957], [5.349, 4.508, 5.562], [6.988, 3.467, 7.396], [0.013, 3.939, 9.87], [1.789, 1.392, 12.595], [10.188, 5.199, 8.801], [9.614, 4.097, 7.763], [7.142, 7.196, 14.0], [8.946, 6.193, 9.085], [3.477, 3.138, 6.726], [0.815, 5.659, 15.599], [4.702, 2.614, 8.808], [6.992, 1.077, 10.399], [8.355, 7.35, 12.961], [4.398, 2.058, 10.295], [4.295, 1.884, 7.424], [0.461, 5.78, 13.981], [2.595, 9.152, 6.378], [4.532, 5.652, 7.738], [8.241, 4.316, 5.43], [0.747, 9.041, 8.297], [2.833, 1.688, 10.283], [2.354, 6.71, 11.724], [7.916, 6.985, 11.41], [3.42, 7.89, 12.016], [8.18, 1.117, 6.392], [0.695, 7.567, 6.02], [9.844, 1.242, 8.401], [0.072, 10.287, 6.198], [0.232, 5.026, 5.549], [1.61, 9.888, 10.652], [2.716, 5.594, 5.963], [6.854, 4.629, 6.244], [5.634, 1.477, 6.611], [7.288, 1.22, 8.802], [7.396, 2.509, 11.073], [9.772, 1.103, 6.75], [8.137, 10.344, 12.69], [5.046, 8.304, 7.191], [3.22, 8.6, 8.921], [4.89, 3.264, 11.255], [7.544, 6.313, 10.009], [6.85, 6.189, 6.754], [1.733, 8.665, 9.604], [0.929, 5.877, 7.978], [10.278, 2.436, 5.951], [1.658, 0.922, 11.107], [7.044, 1.832, 7.306], [9.04, 10.622, 18.71], [2.494, 3.555, 22.306], [7.692, 10.714, 20.191], [1.246, 7.046, 23.892], [5.349, 5.301, 24.316], [1.684, 1.391, 15.139], [2.403, 10.399, 20.033], [0.099, 5.297, 24.319], [1.246, 3.549, 23.892], [6.432, 1.987, 20.27], [7.744, 3.548, 22.307], [8.958, 1.829, 20.594], [5.883, 3.134, 17.734], [9.158, 8.797, 22.788], [6.496, 3.549, 23.893], [3.518, 5.246, 16.991], [7.574, 3.648, 20.219], [0.101, 8.797, 24.313], [3.908, 8.801, 22.788], [5.023, 10.55, 22.503], [3.538, 5.385, 20.674], [7.484, 3.407, 16.507], [9.328, 2.803, 15.32], [0.101, 1.799, 24.315], [7.743, 7.052, 22.306], [1.227, 1.492, 20.306], [4.638, 1.616, 16.119], [2.132, 6.714, 17.089], [2.542, 5.302, 24.265], [5.144, 8.833, 18.09], [-0.228, 7.045, 22.503], [6.519, 5.218, 19.857], [3.698, 8.83, 20.704], [6.184, 8.018, 19.493], [7.598, 6.894, 20.196], [8.739, 8.874, 20.63], [-0.226, 3.549, 22.502], [2.492, 10.548, 22.305], [1.154, 8.668, 20.133], [9.158, 5.297, 22.789], [0.299, 3.677, 19.709], [7.823, 5.324, 16.137], [4.958, 1.551, 18.928], [8.962, 7.132, 18.719], [7.793, 1.802, 24.264], [1.245, 10.547, 23.89], [-0.411, 8.853, 18.913], [3.779, 1.633, 20.57], [7.293, 1.524, 15.426], [9.159, 1.8, 22.789], [5.35, 1.799, 24.318], [6.494, 7.05, 23.891], [-0.13, 1.845, 18.931], [2.543, 8.799, 24.263], [2.694, 7.125, 20.195], [2.542, 1.801, 24.258], [6.248, 10.482, 18.824], [7.79, 5.3, 24.261], [3.908, 5.3, 22.789], [8.948, 5.241, 20.631], [7.794, 8.8, 24.265], [7.742, 10.551, 22.307], [0.932, 3.3, 15.377], [5.022, 3.55, 22.504], [2.493, 7.05, 22.306], [5.351, 8.802, 24.315], [1.45, 6.036, 18.893], [-0.23, 10.548, 22.503], [3.417, 7.688, 18.32], [3.91, 1.799, 22.787], [6.496, 10.55, 23.894], [5.022, 7.051, 22.501], [9.982, 5.143, 18.475], [5.846, 9.778, 16.371], [2.694, 8.06, 15.701], [4.159, 3.528, 16.66], [8.482, 3.341, 18.268], [9.554, 6.425, 13.495], [1.0, 10.572, 18.246], [6.717, 10.58, 13.351], [9.079, 0.996, 13.342], [5.749, 7.216, 16.699], [3.754, 10.41, 18.467], [4.856, 9.204, 14.177], [5.604, 0.419, 14.987], [2.369, 3.556, 20.116], [5.655, 4.246, 15.427], [2.992, 3.606, 15.046], [1.13, 9.869, 16.173], [4.137, 4.359, 13.31], [2.246, 9.734, 13.939], [3.498, 8.101, 13.968], [6.26, 6.176, 15.35], [3.368, 2.804, 18.21], [0.592, 4.249, 13.551], [6.368, 4.461, 12.853]]}, "run_times": ["melt and quench of 2 cells with the learned potential PET-MAD, 64 runs (168 atoms): 2,266 to 6,217 s each on 4 vCPUs (AMD EPYC, Intel Xeon).", "r²SCAN relaxation, 128 runs (168 atoms): 132 to 744 s each on 16 vCPUs (AMD EPYC, Intel Xeon).", "HSE06 single point, 4 runs (168 atoms): 416 to 631 s each on 16 vCPUs (AMD EPYC)."]}